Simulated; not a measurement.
{"formula": "MnSc2Se4", "space_group": "C2/m", "property": "band gap and magnetic moments under pressure", "method": {"name": "r²SCAN, from cells of slightly less and more volume with the shape and atoms relaxed, at 0 K", "program": "dft", "known_error": "In our tests of r²SCAN on nine mostly stiff crystals without moments, the gap's dE/d ln V was on average 1.0 eV from the measured one and its dE/dP 7 meV per GPa, though a soft crystal's error per GPa can be many times that, and those tests say nothing of a magnet's slopes."}, "notes": ["The remaining notes are on the crystal's structure and ground state.", "r²SCAN can choose the wrong magnetic order, or give one to a crystal that really has none."], "caution": "The crystal's structure or ground state is in some doubt; see the notes after the results.", "structure": {"cell": {"a": 14.194, "b": 3.839, "c": 6.692, "beta": 117.64}, "sites": [["Mn", "2a", 0, 0, 0], ["Sc", "4i", 0.2634, 0, 0.2758], ["Se", "4i", 0.1221, 0, 0.4443], ["Se", "4i", 0.3684, 0, 0.0244]], "relaxed_in": "r²SCAN", "starting_structure": "a calculated one from the Alexandria database"}, "values": {"gap_slope_with_pressure_meV_per_GPa": -64.5, "gap_slope_with_log_volume_eV": 3.59, "least_direct_gap_slope_with_log_volume_eV": 3.59, "log_moment_slope_with_log_volume": 0.12, "hydrostatic_bulk_modulus_GPa": 55.6}, "ground_state": {"method": "r²SCAN", "program": "dft", "energy_above_hull_meV_per_atom": 15, "band_gap_eV": 1.03, "magnetic_order": "antiferromagnetic"}, "notes_on_the_results": {"notes": ["With 2% less and more volume (steps of 0.02 in ln V), and the shape and atoms relaxed, in the same magnetic order, the pressure changes by +1.16 and −1.07 GPa, which is a bulk modulus of 55.6 GPa. Each 1% of volume changes a by 0.42%, b by 0.30% and c by 0.30%, and the angles too.", "The r²SCAN gap changes by −74 meV when squeezed and by +70 meV when stretched, so dE/d ln V is 3.59 eV and dE/dP is −64.5 meV per GPa.", "The gap stays direct, so the least direct gap has nearly the same slope.", "The integral of the spin density's size, which is 0.70 μB per atom, changes by −0.25% when squeezed and by +0.23% when stretched, so d ln m/d ln V is 0.12.", "The remaining notes are on the crystal's structure and ground state.", "The crystal lies 15 meV per atom above another structure of this formula, one from the Materials Project in space group Fd-3m.", "Without a U, the gap in r²SCAN of a compound with moments on an open d shell can be several times too narrow."]}, "run_times": {"this_property": ["r²SCAN relaxation in a fixed cell, 7 runs (14 atoms, 112 k-points, spin-polarised): from 19 s (3 steps) to 31 s (5 steps) on 16 vCPUs (AMD EPYC), summing to 2.8 min.", "r²SCAN single point with band energies, 3 runs (14 atoms, 112 k-points, bands at 60 k-points, spin-polarised): 17 to 20 s each on 16 vCPUs (AMD EPYC), summing to 55 s.", "Together these used 59 vCPU-minutes."]}}